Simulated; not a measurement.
{"formula": "C5H9BrI5N5O", "space_group": "P-1", "property": "orbital make-up of the electronic states", "method": {"name": "r²SCAN+rVV10, with Löwdin's projections of the states", "program": "our DFT code", "known_error": "In our tests on 61 crystals, our DFT code and VASP agreed within 0.05 eV on a centre and 1 point on a share nine times in ten, but another choice of orbitals often changes a share by 10 to 60% of itself, and typically moves a centre by 0.1 eV, or by 0.3 for an early metal's d and 0.7 for a metal's p."}, "notes": ["Our DFT code projects the states on free atoms' orbitals, made orthogonal by Löwdin's method, and our own script averages over energy, so counts and shares are approximate.", "A shell's centre is the mean energy of the middle 80% of its filled states, over all its element's atoms, and its marks are the means around their 10% and 90% points. Its count includes its share of the bonds, so a formally empty shell has one too.", "Energies are from the valence-band top, and states are counted down to −12 eV. A shell may have gaps between its marks, so its centre is a mean and needn't be a level. Weight in a distant band can pull a mark far out, and the centre too.", "The shares of the highest filled and the lowest empty state are means over any states that are degenerate with them. Those within 0.3 eV can differ, since a flatter band nearby can outweigh that state.", "The rest of the states lies in shells that aren't named, such as most elements' outer s, or in no orbital, as between the atoms.", "These states are calculated without spin–orbit coupling, which would split Br 4p and I 5p.", "The remaining notes are on the crystal's structure and ground state.", "In a crystal of molecules, the gap in r²SCAN+rVV10 was typically 35 to 45% narrower than by G₀W₀ in our tests.", "With spin–orbit coupling a gap in r²SCAN+rVV10 is usually too narrow, so it needn't be nearer the real one than the gap without."], "caution": "Some of these results are doubtful; see the notes after them.", "structure": {"cell": {"a": 8.288, "b": 10.392, "c": 10.614, "alpha": 102.81, "beta": 91.55, "gamma": 101.68}, "sites": [["C", "2i", 0.0291, 0.4343, 0.195], ["C", "2i", 0.0797, 0.3592, 0.3684], ["C", "2i", 0.1431, 0.2541, 0.2981], ["C", "2i", 0.1464, 0.2371, 0.1632], ["C", "2i", 0.1597, 0.2471, 0.5018], ["H", "2i", 0.0136, 0.4956, 0.8531], ["H", "2i", 0.0537, 0.4169, 0.573], ["H", "2i", 0.0803, 0.3236, 0.0189], ["H", "2i", 0.1816, 0.2166, 0.5905], ["H", "2i", 0.194, 0.1397, -0.0141], ["H", "2i", 0.2093, 0.8954, 0.2328], ["H", "2i", 0.2462, 0.0716, 0.1164], ["H", "2i", 0.2432, 0.1011, 0.3576], ["H", "2i", 0.4001, 0.9525, 0.2599], ["O", "2i", 0.2955, 0.9786, 0.2497], ["N", "2i", 0.0214, 0.4515, 0.3204], ["N", "2i", 0.0888, 0.3346, 0.1195], ["N", "2i", 0.0912, 0.3516, 0.495], ["N", "2i", 0.1924, 0.1868, 0.3846], ["N", "2i", 0.1967, 0.1407, 0.082], ["I", "2i", 0.2542, 0.9653, 0.6401], ["I", "2i", 0.3438, 0.8181, 0.8881], ["I", "2i", 0.3696, 0.7447, 0.4746], ["I", "2i", 0.42, 0.6781, 0.0718], ["I", "2i", 0.5002, 0.5318, 0.2976], ["Br", "2i", 0.0521, 0.2379, 0.8133]], "relaxed_in": "r²SCAN+rVV10", "starting_structure": "a measured one from the Crystallography Open Database"}, "values": {"filled_shells": {"C 2p": {"electrons_per_atom": 2.1, "centre_eV": -6.93, "lower_mark_eV": -10.2, "upper_mark_eV": -2.5}, "H 1s": {"electrons_per_atom": 0.4, "centre_eV": -8.21, "lower_mark_eV": -10.4, "upper_mark_eV": -5.4}, "O 2p": {"electrons_per_atom": 5.0, "centre_eV": -5.29, "lower_mark_eV": -8.7, "upper_mark_eV": -2.8}, "N 2p": {"electrons_per_atom": 3.3, "centre_eV": -6.57, "lower_mark_eV": -10.4, "upper_mark_eV": -2.7}, "I 5p": {"electrons_per_atom": 5.1, "centre_eV": -1.55, "lower_mark_eV": -3.8, "upper_mark_eV": -0.3}, "Br 4p": {"electrons_per_atom": 5.7, "centre_eV": -1.21, "lower_mark_eV": -1.7, "upper_mark_eV": -0.7}}, "shares_within_0.3_eV_of_the_valence_band_top_percent": {"I 5p": 96, "Br 4p": 2, "C 2p": 1, "the rest": 1}, "shares_within_0.3_eV_of_the_conduction_band_bottom_percent": {"I 5p": 91, "C 2p": 2, "N 2p": 1, "Br 4p": 1, "the rest": 5}, "shares_of_the_highest_filled_state_percent": {"I 5p": 96, "C 2p": 1, "Br 4p": 1, "the rest": 1}, "shares_of_the_lowest_empty_state_percent": {"I 5p": 90, "C 2p": 4, "N 2p": 2, "the rest": 5}}, "ground_state": {"method": "r²SCAN+rVV10", "program": "our DFT code", "energy_above_hull_meV_per_atom": 99, "magnetic_order": "none"}, "notes_on_the_results": {"notes": ["What a shell has below the lowest energy that is counted, as in the 2s bands of N, O and F, is left out, so its count can be short. That limit may run through a band here, so the marks and centres of C 2p, H 1s and N 2p may depend on it.", "The remaining notes are on the crystal's structure and ground state.", "The ground state's band edges weren't searched for again with spin–orbit coupling, so its gap with that may be too wide."]}, "run_times": {"this_property": ["Our DFT code, r²SCAN+rVV10 single point with density of states (52 atoms, 3×3×3 k-mesh, 252-point k-mesh for the density of states): 4.6 min on 16 vCPUs (Intel Xeon)."]}}